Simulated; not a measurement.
{"formula": "NiCu7", "space_group": "Fm-3m", "property": "dilute substitutional solute", "of": {"solute": "Al"}, "method": {"name": "r²SCAN supercell, relaxed in a fixed cell and corrected for its strain", "program": "dft", "known_error": "In pure non-magnetic metals, plain r²SCAN missed 22 measured heats of solution by 0.13 eV on average and up to 0.5, 32 changes of volume by 0.6 Å³ and up to 3.8, with transition metals' the worst, and 18 bindings with a vacancy by 0.07 eV and up to 0.2, and all three heats at saturation were 0.3 to 0.7 eV too high; no compound was checked."}, "notes": ["One atom of Al took the place of one of Cu or Ni in a supercell of 64 atoms that repeats every 10.1 Å, and the atoms were relaxed in the fixed cell. Each of three unlike sites was calculated.", "An element's sites are numbered in the order in which the structure lists them."], "structure": {"cell": {"a": 7.119}, "sites": [["Ni", "4a", 0, 0, 0], ["Cu", "4b", 0.5, 0.5, 0.5], ["Cu", "24d", 0, 0.25, 0.25]], "relaxed_in": "r²SCAN", "starting_structure": "a calculated one from the Alexandria database"}, "values": {"replaces": "Cu", "site": ["Cu", "24d", 0, 0.25, 0.25], "heat_of_solution_from_its_element_eV": -1.11, "chemical_potential_of_the_replaced_atom_for_that_heat_from_its_element_eV": 0.0, "heat_of_solution_at_saturation_eV": 0.59, "change_of_volume_Å3_per_solute_atom": 2.1}, "ground_state": {"method": "r²SCAN", "program": "dft", "energy_above_hull_meV_per_atom": 6, "magnetic_order": "none"}, "notes_on_the_results": {"notes": ["Its heat of solution on Cu2 is −1.11 eV, counted from fcc Al (space group Fm-3m), so dissolving it gives off heat. That is for the growth of the host that favours the solute most, with a chemical potential, counted from the element at 0 K, of 0.00 eV for Cu, in equilibrium with elemental Cu. The heat would be −0.85 eV on Ni and −0.75 eV on Cu1, in the growth that favours each. At saturation the heat on Cu2 is 0.59 eV, with chemical potentials, counted from the elements at 0 K, of −1.70 eV for Al and 0.00 eV for Cu, in equilibrium with elemental Cu, elemental Ni and solid Ni₃Al from the Materials Project. The higher the heat at saturation, the less dissolves.", "With the Al on Cu2, relaxing moves the nearest atoms: 2 Ni by 0.03 Å inwards; 10 Cu by 0.02 Å outwards. The Al stays on the site, and as nearest neighbours has 2 Ni at 2.48 Å and 10 Cu at 2.53 Å. By the cell's stress and the host's bulk modulus, each atom of Al would swell the crystal by 2.1 Å³, or 19% of a mean atom's volume. This state has no moments, and no run started with one on the solute.", "On Ni the Al would change the volume by +3.8 Å³, and has 12 Cu at 2.54 Å. On Cu1 it would change the volume by +2.4 Å³, and has 12 Cu at 2.53 Å.", "No site between the atoms was calculated. Each cell was relaxed again after the Al had been pushed 0.3 Å off its place, so that no symmetry could hold it. That gained no more than 0.02 eV. A lower form may still have been missed. Zero-point motion and the entropy of vibrations are left out."]}, "run_times": {"this_property": ["Choice of a supercell: 3 s on 16 vCPUs (AMD EPYC).", "r²SCAN single point (8 atoms, 12×12×12 k-mesh): 12 s on 4 vCPUs (Intel Xeon 6975P-C).", "r²SCAN single point, 2 runs (8 atoms, 12×12×12 k-mesh): 10 s each on 4 vCPUs (AMD EPYC).", "r²SCAN single point, 6 runs (64 atoms): from 32 s (3×3×3 k-mesh, spin-polarised) to 2.2 min (6×6×6 k-mesh) on 16 vCPUs (AMD EPYC), summing to 6.6 min.", "r²SCAN relaxation in a fixed cell, 9 runs (64 atoms, 3×3×3 k-mesh): from 18 s (3 steps) to 2.4 min (4 steps) on 16 vCPUs (AMD EPYC), summing to 9.7 min.", "Together these used 4.4 vCPU-hours.", "Its runs, timed or not, include those on the perfect crystal, but not any shared ones behind its elements' energies and its competing phases."]}}